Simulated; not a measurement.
{"formula": "K3Ta(O2)4", "space_group": "I-42m", "property": "piezoelectric response", "method": {"name": "r²SCAN, from the Berry phases and stresses of strained cells, the Born charges and the vibrations at Γ, at 0 K", "program": "dft", "known_error": "In our tests of r²SCAN on three crystals like wurtzite, d₃₃ was 2 to 20% from the measured one, and a soft crystal's coefficients, or those whose electrons' and atoms' parts largely cancel, can be much further off."}, "notes": ["The coefficients are the independent ones of one domain, in Voigt's notation, with x along a and y in the plane of a and b. e is for a held strain, and d for a free crystal. Both change sign in the inverted crystal.", "The values leave out spin–orbit coupling.", "The remaining notes are on the crystal's structure and ground state.", "In a wide-gap oxide of Ti, V, Nb, Ta, Mo or W, the gap in r²SCAN is typically 0 to 15% below the measured edge of absorption, by our tests."], "caution": "Some of these results are doubtful; see the notes after them.", "values": {"largest_longitudinal_e_C_per_m2": 0.38, "largest_longitudinal_d_pC_per_N": 12.1, "largest_shear_d_pC_per_N": null, "size_of_hydrostatic_d_pC_per_N": 0.0, "largest_longitudinal_g_mV_m_per_N": 136, "largest_thickness_coupling_k2_percent": 2.8, "largest_shear_thickness_coupling_k2_percent": null, "largest_clamped_film_e31f_C_per_m2": 0.84, "largest_harvesting_figure_GPa": null, "e_C_per_m2": {"e14": -0.14, "e36": -0.69}, "d_pC_per_N": null, "elastic_constants_GPa": {"C11": 90.3, "C12": 28.7, "C13": 16.9, "C33": 54.1, "C44": 12.7, "C66": 17.1}}, "structure": {"cell": {"a": 6.811, "c": 7.763}, "sites": [["K", "2a", 0, 0, 0], ["K", "4d", 0, 0.5, 0.25], ["Ta", "2b", 0, 0, 0.5], ["O", "8i", 0.1399, 0.1399, 0.3095], ["O", "8i", 0.2127, 0.2127, 0.4796]], "relaxed_in": "r²SCAN", "starting_structure": "a calculated one from the Materials Project"}, "ground_state": {"method": "r²SCAN", "program": "dft", "energy_above_hull_meV_per_atom": 122, "magnetic_order": "none"}, "notes_on_the_results": {"notes": ["Strain coefficients, for a free crystal, as calculated but too unsure to count: d₁₄ = −11.3 and d₃₆ = −40.2 pC/N.", "The longitudinal e is largest in size along (x, y, z) = (0.58, 0.58, 0.58), at −0.38 C/m². Of that, +0.17 comes from the electrons with the atoms held, and −0.55 from the atoms' shifts.", "A plate's most nearly longitudinal thickness vibration has a coupling k² of up to 2.8%, with the plate's normal along (x, y, z) = (0.57, 0.57, 0.60). Along it, the static permittivity with the cell held is 10.5, and the stiffness against stretching is 58 GPa. A shear thickness vibration's k² is too unsure to count as a result, since a small error in the forces would change it by more than a quarter.", "In a film that its substrate holds in the plane, the transverse coefficient e₃₁,f, which is the charge on its faces for a stretch in the plane, is up to 0.84 C/m² in size, with the film's normal along (x, y, z) = (0.34, 0.34, 0.87). With that normal, e₃₁,f is +0.84 C/m² for a stretch along (x, y, z) = (0.71, −0.71, 0.00), against −0.16 for one across that. Of the +0.84, −0.24 comes from the electrons with the atoms held, and +1.08 from the atoms' shifts, to which the vibration at 43 cm⁻¹ (82% K, by kinetic energy) gives +0.79. Its square over the permittivity is too unsure to count as a result, since a small error in the forces would change that by more than a quarter.", "The strain coefficients d are too unsure to count one by one, since together they would change by more than a quarter with C₁₁, C₂₂, … C₆₆ each 1 GPa stiffer and the vibrations stiffer by their likely error. Most of that change comes from the vibrations, the lowest of which is at 43 cm⁻¹. So stiffened, the largest shear coefficient would be 28.5 pC/N. The largest longitudinal d is less sensitive, and is 12.1 pC/N in size, with the field along (x, y, z) = (0.58, 0.58, 0.58). A plate's largest voltage coefficient g is less sensitive, and is 136 mV m/N in size, with the field along (x, y, z) = (0.64, 0.64, 0.42). The crystal isn't polar, so an equal pressure on all sides gives no polarisation.", "Those oversensitive figures came out as follows: the shear k² 10.0%, e₃₁,f²/ε 5.3 GPa and the largest shear coefficient 40.2 pC/N."]}, "run_times": {"this_property": ["r²SCAN DFPT Γ-point phonons, permittivity and Born charges with their ground state (12 atoms, 75 k-points, further k-points of its own for the field's response): 18 s on 16 vCPUs (AMD EPYC).", "r²SCAN single point with Berry-phase polarisation, 5 runs (12 atoms, 4×4×4 k-mesh): 13 to 17 s each on 4 vCPUs (Intel Xeon), summing to 74 s.", "Together these used 9.7 vCPU-minutes."]}}